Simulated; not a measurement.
{"formula": "RaMn2O(PO4)2", "space_group": "C2", "property": "effective masses", "method": {"name": "r²SCAN+U without spin–orbit coupling or phonons, as the bare bands' conductivity masses, averaged over each edge's carriers at 300 K", "program": "The DFT code and BoltzTraP2 26.3.1"}, "notes": ["A carrier's mass is the harmonic mean over directions.", "The distance to the next band is the least at one k-point, among the states within 0.1 eV of the edge.", "A density-of-states mass is that of one band with both spins which would hold as many carriers.", "The moments are held in their order, which a real crystal may have lost at 300 K. Another order, even of nearly the same energy, can halve or double a heavy mass.", "Values are capped at 50 mₑ. A heavier mass is only rough, and the interpolation's noise can make it far too light.", "These masses can depend strongly on the U, and with the same U two codes differed by a quarter in one of our tests. Real carriers in such a crystal may hop as small polarons, which are left out.", "Coordinates of k are in the reciprocal axes of the conventional cell.", "The remaining notes are on the crystal's structure and ground state.", "Nearly all the compounds of Ra from which the hull is built are copies of like elements' compounds, so a missing competing phase is likelier than usual.", "In our tests on oxides, the gap in r²SCAN with a U missed measured ones by 0.5 eV on average, and was about as often too wide as too narrow.", "r²SCAN+U can choose the wrong magnetic order, or give one to a crystal that really has none."], "caution": "Some of these results are doubtful; see the notes after them.", "values": {"electron_mass_mₑ": 23, "electron_masses_by_direction_mₑ": {"along a": 14, "along b": 16, "normal to the ab plane": "over 50"}, "electron_density_of_states_mass_mₑ": 15, "effective_density_of_conduction_states_at_300_K_per_cm3": 1.4e+21, "conduction_bottom_at": "zone-boundary point k = (0.5, 0.5, −0.5)", "distance_to_the_next_conduction_band_of_its_spin_eV": 0.56, "distance_to_the_conduction_bottom_of_the_other_spin_eV": 1.84, "hole_mass_mₑ": 21, "hole_masses_by_direction_mₑ": {"along a": 10, "along b": 27, "normal to the ab plane": "over 50"}, "hole_density_of_states_mass_mₑ": 9.0, "effective_density_of_valence_states_at_300_K_per_cm3": 6.7e+20, "valence_top_at": "zone-boundary point k = (1, 0, 0)", "distance_to_the_next_valence_band_of_its_spin_eV": 0.11, "distance_to_the_valence_top_of_the_other_spin_eV": 0.68}, "structure": {"cell": {"a": 9.133, "b": 5.115, "c": 8.222, "beta": 96.49}, "sites": [["Ra", "2a", 0, 0, 0], ["Mn", "4c", 0.1357, 0.5294, 0.6332], ["P", "4c", 0.179, 0.4933, 0.264], ["O", "2b", 0, 0.715, 0.5], ["O", "4c", 0.0122, 0.4755, 0.2028], ["O", "4c", 0.2071, 0.3857, 0.4406], ["O", "4c", 0.2302, 0.7756, 0.2409], ["O", "4c", 0.2351, 0.8033, 0.8339]], "relaxed_in": "r²SCAN+U (U = 1.7 eV on Mn)", "starting_structure": "a guess, made by putting other elements into another crystal's structure, with its cell estimated from like compounds, by learned potentials and a fit to DFT's volumes"}, "ground_state": {"method": "r²SCAN+U", "program": "dft", "energy_above_hull_meV_per_atom": 26, "magnetic_order": "ferromagnetic", "kind_of_order_is_decided_in_this_method": false}, "notes_on_the_results": {"notes": ["Electrons, whose edge lies at the zone-boundary point k = (0.5, 0.5, −0.5): 14.4 mₑ along a, 16.4 along b and 580 normal to the ab plane, with a harmonic mean of 22.7. Their density-of-states mass, that of one band with both spins which would hold as many carriers as all their valleys do, is 14.8 mₑ. At the edge's own wavevector, the next band of its spin lies 0.68 eV higher. Among the states within 0.1 eV of the edge, that vertical distance falls to about 0.56 eV. The other spin's edge lies about 1.84 eV higher.", "Holes, whose edge lies at the zone-boundary point k = (1, 0, 0): 10.0 mₑ along a, 26.6 along b and 200 normal to the ab plane, with a harmonic mean of 21.1. Their density-of-states mass, that of one band with both spins which would hold as many carriers as all their valleys do, is 8.96 mₑ. At the edge's own wavevector, the next band of its spin lies 0.52 eV lower. Among the states within 0.1 eV of the edge, that vertical distance falls to about 0.11 eV. The other spin's edge lies about 0.68 eV lower.", "The gap of these bands, 1.83 eV, is well under HSE06's, 3.37, but HSE06 can overstate the gaps of such compounds, so either may be the nearer.", "The remaining notes are on the crystal's structure and ground state.", "The magnetic order is undecided, since the lowest states are too close to rank with confidence."], "on_the_method": {"known_error": "We have no test on magnets or on bands as narrow as its electrons' and holes', whose masses depend strongly on the functional and the U, and whose real carriers often hop as small polarons."}}, "run_times": {"this_property": ["r²SCAN+U single point with band energies, 4 runs (14 atoms, 256 k-points, spin-polarised): from 90 s (bands at 82 k-points) to 3.7 min (bands at 320 k-points) on 16 vCPUs (Intel Xeon), summing to 11 min.", "BoltzTraP2, band interpolation and Boltzmann transport (14 atoms, 4 bands, 283 irreducible k-points): 4 s on 4 vCPUs (Intel Xeon).", "Together these used 3.0 vCPU-hours."]}}